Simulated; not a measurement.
{"series": "B adatoms on faces of Au", "what_changes": "the face", "about": "These values are gathered from the members' own records, and the series may have further members that aren't given here. A pair of members is compared in the methods that have both. The methods disagree on it if two put it in opposite orders, each by more than any stated margin, and it's otherwise too close to tell if one is within that margin. Signs are counted likewise. A percentage is null where the mean size is within the margin. Agreement between methods doesn't show that they're right.", "quantities": [{"quantity": "barrier for hopping, in the easiest direction, in eV", "methods_and_checks": ["Plane-wave PAW in the DFT code. Sites and paths were searched on a learned potential that was corrected to each member's first method, and were converged in every semilocal one, while any hybrid's values are single points. A barrier for hopping is the highest saddle on the lowest route that was found from the adatom's lowest site to a copy of it, less that site's energy. On flat faces, mostly of metals, r²SCAN+rVV10's barriers have a median error of 26% against 87 measurements, which misses our mark of 20%."], "members": [{"member": "Au(100)", "note": "Its own record lists a doubt.", "r²SCAN+rVV10": 0.831, "PBEsol": 0.923, "RPBE": 0.644}, {"member": "Au(111)", "r²SCAN+rVV10": 0.167, "PBEsol": 0.184, "RPBE": 0.088}], "agreement": {"margin": 0.02, "all methods": {"on_each_member's_sign": {"agree": 2, "disagree": 0}, "on_each_pair's_order": {"agree": 1, "disagree": 0}}, "PBEsol against r²SCAN+rVV10": {"on_each_member's_sign": {"agree": 2, "disagree": 0}, "on_each_pair's_order": {"agree": 1, "disagree": 0}, "mean_difference": 0.0545, "mean_absolute_difference_as_percent_of_the_mean_size": 10.9, "mean_absolute_difference_in_changes_between_members_as_percent_of_their_mean_size": 11.3}, "RPBE against r²SCAN+rVV10": {"on_each_member's_sign": {"agree": 2, "disagree": 0}, "on_each_pair's_order": {"agree": 1, "disagree": 0}, "mean_difference": -0.133, "mean_absolute_difference_as_percent_of_the_mean_size": 26.7, "mean_absolute_difference_in_changes_between_members_as_percent_of_their_mean_size": 16.3}}}, {"quantity": "adsorption energy, in eV", "methods_and_checks": ["Plane-wave PAW in the DFT code. Sites and paths were searched on a learned potential that was corrected to each member's first method, and were converged in every semilocal one, while any hybrid's values are single points. An adsorption energy is from the clean slab and the free atom, and is negative where the atom binds. Against 26 measured adsorption energies of metal atoms, nearly all on metals, r²SCAN+rVV10's median error is 26% (0.53 eV; always guessing the measured median gives 15%), and it binds too strongly in 21. That misses our mark of 10%."], "members": [{"member": "Au(100)", "note": "Its own record lists a doubt.", "r²SCAN+rVV10": -5.483, "PBEsol": -6.087, "RPBE": -5.043}, {"member": "Au(111)", "r²SCAN+rVV10": -4.665, "PBEsol": -5.128, "RPBE": -4.343}], "agreement": {"margin": 0.02, "all methods": {"on_each_member's_sign": {"agree": 2, "disagree": 0}, "on_each_pair's_order": {"agree": 1, "disagree": 0}}, "PBEsol against r²SCAN+rVV10": {"on_each_member's_sign": {"agree": 2, "disagree": 0}, "on_each_pair's_order": {"agree": 1, "disagree": 0}, "mean_difference": -0.534, "mean_absolute_difference_as_percent_of_the_mean_size": 10.5, "mean_absolute_difference_in_changes_between_members_as_percent_of_their_mean_size": 17.2}, "RPBE against r²SCAN+rVV10": {"on_each_member's_sign": {"agree": 2, "disagree": 0}, "on_each_pair's_order": {"agree": 1, "disagree": 0}, "mean_difference": 0.381, "mean_absolute_difference_as_percent_of_the_mean_size": 7.5, "mean_absolute_difference_in_changes_between_members_as_percent_of_their_mean_size": 14.4}}}]}